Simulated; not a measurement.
{"material": "amorphous SiO₂/largely crystalline HfO₂ with an oxide layer of 50% Ga and 50% Sn, at 3.6×10¹⁴ cations/cm²", "family": "thinner and thicker dipole layers between amorphous silica and largely crystalline hafnia", "design": {"dopant": "Sn", "codopant": "Ga", "share": 50, "cations": 4}, "added_cations_1e14_per_cm2": {"Ga": 1.81, "Sn": 1.81}, "method": "Learned potentials made this structure. NEP89 quenched the two films, and PET-MAD relaxed them, and then, with every mass set to 25 u, melted the middle of the stack at 5000 K, held it at 3200 K for 4.5 ps, cooled it to 1400 K in 9 ps and then to 100 K, and relaxed it. r²SCAN at 500 eV (PAW, Γ point, dipole correction) then relaxed it for up to 12 steps, towards 0.12 eV/Å. Atoms tagged 0 stayed where the potentials put them, and those tagged 2 moved as one body. The undoped stacks' and crystalline oxides' values were calculated beforehand in the DFT code, with the same PAW files. A threshold shift is the vacuum step of a blank, which is the same stack with a layer of HfO₂, less this stack's. The blank's layer has as many cations as this one. What HSE06 adds to the blank is taken from a blank with eight. No cell was tested for whether bonds still join the silica to the hafnia.", "check_against_measurements": "At this dose the method failed its check. With La, Al and Y, mean shifts from the blank were 0.165 V off, where predicting no shift gives 0.166, though the three came out in the measured order. From the stack with no layer, which wasn't the check's zero, they were 0.05 V off. The measured values were interpolated or scaled from other doses, and the other elements and quantities are unchecked at this one. No measured shift was compared for Ga. No measured shift was compared for Sn.", "limits": "There is no silicon channel, gate metal or fixed charge, and the layer was put at the interface by hand. The potentials have no explicit long-range electrostatics. PET-MAD's energies favour large dipoles more than r²SCAN's do, so it probably exaggerates differences between layers. The slab's free faces can set its gap. The melt's height is fixed by an assumed volume for each oxide, which the added thickness mostly repeats.", "note": "This is one small glass. Its step scatters from glass to glass by 0.6 to 1.2 V, depending on the layer, so only the mean of many is a prediction. A state's shares are as the DFT code divides it among the atoms, and another division would give other shares.", "zero_of_the_shifts": "The blank only adds HfO₂ to HfO₂, which should shift nothing, yet its vacuum step lies 0.21 ± 0.05 V from that of the stack with no layer, for an unknown cause. So the zero of these shifts is unsure by about that much, and those from the blank were mostly more negative than the measured ones.", "threshold_shift_of_all_cells_V": {"mean": 0.028, "standard_error": 0.079, "cells": 119, "mean_from_the_stack_with_no_layer": 0.277}, "r2SCAN": {"vacuum_step_hafnia_less_silica_eV": -1.384, "slab_gap_eV": 3.387, "highest_filled_state_shares": {"O": 0.95, "Si": 0.0, "Hf": 0.03, "Ga": 0.0, "Sn": 0.02}, "lowest_empty_state_shares": {"O": 0.51, "Si": 0.03, "Hf": 0.11, "Ga": 0.03, "Sn": 0.32}, "threshold_shift_V": 0.324, "largest_force_left_eV_per_angstrom": 0.061, "dopants": {"Ga": {"effective_coordination_number": 3.36, "oxygen_bond_angstrom": 1.811, "share_of_its_oxygens_on_Si": 0.86, "share_of_its_oxygens_on_Hf": 0.29}, "Sn": {"effective_coordination_number": 5.29, "oxygen_bond_angstrom": 2.044, "share_of_its_oxygens_on_Si": 0.27, "share_of_its_oxygens_on_Hf": 0.82}}, "Si_O_Si_bridges": 40, "oxygens_on_one_Si": 16, "O_O_bonds": 0}, "structure_from_the_learned_potentials": {"cell_angstrom": [10.5, 10.5, 28.0], "elements": "O O Si O O O O Si Si O O Si O O O Si O O Si Si Si O O Si O O O Si O O Si Si O O O O O Si Si O O O Si Si O O Si O O Si O O O O O O O O O Si O Si Si O O O O Si Si O O Si Hf O O O Hf Hf O O O Hf O Hf O Hf Hf O O Hf Hf O O O O Hf O O O O Hf Hf O Hf Hf O O O O O O O O O Hf Hf Hf Hf O O O O O Hf O O Hf O O O O Hf O O O Hf Hf O O O Hf O O O Ga O O O O Sn O Ga O Sn O", "tags": "10001011101011000110110111110011001110110101000100010101111001010000100011221212111121222222212221121212211211221112122212211111111212221122122111111111111", "positions_angstrom": [[8.195, 9.402, 10.064], [0.514, 7.755, 8.14], [7.578, 5.099, 6.178], [5.448, 2.96, 7.533], [9.22, 7.722, 11.935], [6.96, 9.418, 5.961], [8.713, 4.382, 16.523], [7.218, 1.078, 12.148], [2.702, 0.515, 9.57], [1.35, 4.02, 5.594], [0.272, 8.279, 17.901], [0.034, 3.964, 6.578], [10.405, 9.976, 11.451], [4.0, 9.558, 13.164], [3.249, 5.728, 5.824], [6.077, 6.374, 8.432], [7.47, 6.648, 5.605], [10.08, 6.078, 10.103], [8.958, 9.277, 11.529], [3.808, 7.034, 6.588], [4.027, 3.61, 11.508], [4.516, 3.674, 9.949], [5.039, 7.69, 5.76], [5.895, 1.491, 16.351], [6.453, 5.335, 14.78], [7.757, 1.422, 10.608], [6.081, 2.963, 15.648], [5.457, 7.201, 11.231], [6.71, 7.757, 7.865], [0.316, 5.029, 7.77], [7.938, 0.358, 9.38], [10.221, 6.441, 11.717], [4.504, 6.445, 7.962], [2.979, 3.756, 7.665], [7.391, 2.318, 13.156], [3.36, 10.379, 10.88], [5.179, 4.12, 12.507], [4.164, 3.02, 8.49], [5.968, 6.817, 14.163], [1.407, 1.419, 9.79], [4.05, 3.232, 5.342], [2.064, 6.149, 9.433], [5.555, 2.891, 5.926], [8.328, 7.814, 15.41], [9.461, 0.794, 8.772], [3.743, 1.508, 8.898], [9.966, 0.881, 7.243], [8.959, 6.701, 14.448], [0.534, 10.145, 6.93], [2.902, 4.169, 6.074], [2.411, 9.718, 8.67], [6.164, 6.378, 10.031], [6.595, 4.036, 5.414], [3.267, 2.378, 12.221], [0.008, 2.388, 6.966], [5.639, 0.75, 11.973], [5.503, 8.807, 11.06], [3.884, 6.84, 11.289], [1.324, 6.884, 11.884], [0.559, 6.25, 8.781], [9.084, 4.483, 6.013], [4.637, 9.997, 11.759], [1.488, 8.949, 7.584], [2.639, 4.587, 11.487], [8.576, 0.774, 6.433], [6.12, 1.372, 5.751], [6.996, 5.216, 7.714], [7.029, 0.372, 6.687], [2.483, 6.147, 10.994], [2.605, 8.134, 6.698], [6.599, 0.377, 8.312], [6.583, 7.89, 6.241], [4.092, 3.52, 18.52], [6.228, 6.793, 12.578], [6.436, 5.531, 22.65], [1.517, 0.283, 20.844], [6.783, 5.218, 16.917], [2.628, 9.03, 21.126], [0.404, 3.284, 14.986], [9.294, 3.781, 20.646], [0.198, 2.483, 12.25], [9.193, 7.296, 18.565], [8.207, 9.083, 18.949], [9.258, 3.948, 18.508], [3.994, 2.033, 22.615], [3.3, 10.472, 14.726], [0.042, 0.279, 22.232], [4.047, 0.283, 20.65], [9.243, 2.032, 22.606], [2.631, 2.032, 21.135], [7.878, 5.53, 21.123], [9.241, 5.535, 22.602], [6.438, 9.026, 22.651], [2.83, 3.681, 16.882], [1.185, 2.031, 22.658], [5.293, 0.277, 22.235], [4.045, 3.78, 20.651], [4.42, 7.033, 14.514], [2.402, 0.274, 16.731], [6.764, 3.778, 20.844], [1.585, 5.297, 17.547], [5.292, 7.278, 22.229], [6.823, 8.039, 14.836], [5.292, 3.779, 22.236], [7.88, 2.03, 21.128], [5.919, 3.981, 18.144], [3.049, 5.402, 18.98], [1.515, 3.781, 20.845], [5.533, 6.56, 17.519], [2.218, 1.646, 14.541], [9.292, 7.279, 20.639], [6.764, 0.279, 20.841], [2.674, 9.023, 19.059], [2.838, 6.877, 16.869], [1.708, 3.265, 13.195], [0.04, 3.78, 22.234], [4.09, 7.504, 18.399], [2.628, 5.532, 21.129], [1.184, 5.533, 22.652], [9.296, 0.284, 20.644], [2.316, 5.021, 14.055], [4.042, 7.278, 20.645], [6.437, 2.027, 22.655], [8.632, 0.392, 18.136], [2.814, 1.931, 19.023], [4.922, 1.672, 17.69], [1.418, 2.199, 16.439], [8.329, 2.157, 18.959], [8.127, 7.053, 16.856], [7.983, 5.524, 18.931], [0.518, 3.413, 17.775], [0.039, 7.28, 22.226], [4.957, 9.223, 17.937], [1.511, 7.281, 20.834], [3.994, 9.028, 22.601], [7.878, 9.029, 21.121], [2.525, 6.783, 14.849], [9.306, 9.09, 15.637], [6.762, 7.28, 20.833], [1.186, 9.027, 22.651], [0.623, 9.412, 16.429], [9.244, 9.031, 22.596], [3.993, 5.533, 22.606], [0.024, 5.677, 18.715], [0.241, 1.178, 11.089], [0.727, 6.065, 15.866], [10.369, 0.732, 17.087], [8.025, 10.188, 12.548], [7.271, 0.768, 16.816], [9.865, 5.009, 14.828], [5.035, 0.548, 15.363], [6.201, 3.526, 13.88], [1.926, 8.838, 14.956], [3.713, 0.163, 18.465], [10.119, 5.169, 12.759]]}, "structure_after_r2SCAN": {"cell_angstrom": [10.5, 10.5, 28.0], "elements": "O O Si O O O O Si Si O O Si O O O Si O O Si Si Si O O Si O O O Si O O Si Si O O O O O Si Si O O O Si Si O O Si O O Si O O O O O O O O O Si O Si Si O O O O Si Si O O Si Hf O O O Hf Hf O O O Hf O Hf O Hf Hf O O Hf Hf O O O O Hf O O O O Hf Hf O Hf Hf O O O O O O O O O Hf Hf Hf Hf O O O O O Hf O O Hf O O O O Hf O O O Hf Hf O O O Hf O O O Ga O O O O Sn O Ga O Sn O", "tags": "10001011101011000110110111110011001110110101000100010101111001010000100011221212111121222222212221121212211211221112122212211111111212221122122111111111111", "positions_angstrom": [[8.154, 9.416, 10.057], [0.514, 7.755, 8.14], [7.578, 5.099, 6.178], [5.448, 2.96, 7.533], [9.221, 7.805, 11.927], [6.96, 9.418, 5.961], [8.368, 4.376, 16.369], [7.145, 1.112, 12.121], [2.656, 0.546, 9.536], [1.35, 4.02, 5.594], [-0.079, 8.318, 17.696], [0.034, 3.964, 6.578], [10.338, 10.102, 11.405], [3.94, 9.568, 13.11], [3.249, 5.728, 5.824], [6.077, 6.374, 8.432], [7.47, 6.648, 5.605], [10.058, 6.12, 10.081], [8.926, 9.35, 11.522], [3.808, 7.034, 6.588], [3.885, 3.607, 11.484], [4.445, 3.69, 9.948], [5.039, 7.69, 5.76], [5.576, 1.492, 16.264], [6.116, 5.361, 14.727], [7.748, 1.445, 10.592], [5.823, 2.961, 15.587], [5.382, 7.24, 11.166], [6.71, 7.757, 7.865], [0.316, 5.029, 7.77], [7.908, 0.366, 9.377], [10.159, 6.495, 11.683], [4.504, 6.445, 7.962], [2.979, 3.756, 7.665], [7.251, 2.358, 13.131], [3.243, 10.444, 10.894], [5.028, 4.133, 12.471], [4.164, 3.02, 8.49], [5.675, 6.836, 14.078], [1.357, 1.456, 9.621], [4.05, 3.232, 5.342], [2.05, 6.175, 9.418], [5.555, 2.891, 5.926], [8.005, 7.79, 15.236], [9.461, 0.794, 8.772], [3.743, 1.508, 8.898], [9.966, 0.881, 7.243], [8.521, 6.624, 14.259], [0.534, 10.145, 6.93], [2.902, 4.169, 6.074], [2.411, 9.718, 8.67], [6.144, 6.386, 10.026], [6.595, 4.036, 5.414], [3.086, 2.392, 12.179], [0.008, 2.388, 6.966], [5.578, 0.767, 11.88], [5.395, 8.841, 10.952], [3.821, 6.857, 11.235], [1.28, 6.905, 11.905], [0.559, 6.25, 8.781], [9.084, 4.483, 6.013], [4.555, 10.024, 11.702], [1.488, 8.949, 7.584], [2.52, 4.605, 11.436], [8.576, 0.774, 6.433], [6.12, 1.372, 5.751], [6.996, 5.216, 7.714], [7.029, 0.372, 6.687], [2.425, 6.167, 10.981], [2.605, 8.134, 6.698], [6.599, 0.377, 8.312], [6.583, 7.89, 6.241], [3.71, 3.521, 18.35], [6.102, 6.836, 12.531], [6.048, 5.537, 22.464], [1.129, 0.289, 20.658], [6.444, 5.256, 16.833], [2.24, 9.036, 20.94], [0.07, 3.29, 14.809], [8.906, 3.787, 20.46], [0.012, 2.625, 11.922], [8.88, 7.316, 18.391], [7.856, 9.08, 18.779], [8.933, 3.95, 18.335], [3.606, 2.039, 22.429], [2.988, 10.486, 14.541], [-0.347, 0.286, 22.046], [3.659, 0.29, 20.464], [8.854, 2.039, 22.42], [2.243, 2.039, 20.949], [7.49, 5.536, 20.936], [8.853, 5.542, 22.416], [6.049, 9.032, 22.465], [2.482, 3.673, 16.701], [0.797, 2.037, 22.472], [4.904, 0.283, 22.049], [3.656, 3.786, 20.465], [4.107, 7.04, 14.311], [2.08, 0.281, 16.546], [6.375, 3.784, 20.658], [1.244, 5.296, 17.324], [4.903, 7.284, 22.043], [6.478, 8.077, 14.776], [4.904, 3.785, 22.05], [7.492, 2.036, 20.942], [5.515, 4.038, 18.022], [2.664, 5.417, 18.792], [1.126, 3.787, 20.659], [5.206, 6.635, 17.36], [1.841, 1.622, 14.359], [8.903, 7.286, 20.453], [6.376, 0.285, 20.655], [2.296, 9.032, 18.873], [2.505, 6.878, 16.661], [1.445, 3.285, 13.06], [-0.349, 3.787, 22.048], [3.714, 7.504, 18.212], [2.24, 5.538, 20.943], [0.795, 5.539, 22.466], [8.907, 0.29, 20.458], [2.111, 4.968, 13.993], [3.654, 7.284, 20.459], [6.048, 2.033, 22.469], [8.322, 0.388, 17.997], [2.418, 1.924, 18.83], [4.62, 1.679, 17.616], [1.068, 2.186, 16.262], [7.981, 2.162, 18.779], [7.851, 7.051, 16.693], [7.635, 5.529, 18.75], [0.17, 3.413, 17.584], [-0.349, 7.286, 22.04], [4.578, 9.234, 17.758], [1.122, 7.287, 20.648], [3.606, 9.035, 22.415], [7.49, 9.036, 20.935], [2.219, 6.788, 14.628], [9.025, 9.039, 15.376], [6.374, 7.286, 20.647], [0.798, 9.034, 22.465], [0.294, 9.416, 16.204], [8.855, 9.037, 22.41], [3.604, 5.539, 22.42], [-0.312, 5.68, 18.513], [0.064, 1.273, 10.808], [0.377, 6.105, 15.661], [10.024, 0.721, 16.889], [7.957, 10.229, 12.534], [6.939, 0.723, 16.691], [9.515, 5.0, 14.697], [4.663, 0.63, 15.261], [6.006, 3.529, 13.847], [1.627, 8.86, 14.747], [3.344, 0.168, 18.284], [10.01, 5.222, 12.692]]}, "run_times": ["melt and quench of 2 cells with the learned potential PET-MAD, 64 runs (155 atoms): 1,915 to 4,981 s each on 4 vCPUs (AMD EPYC, Intel Xeon).", "r²SCAN relaxation, 128 runs (155 atoms): 108 to 999 s each on 16 vCPUs (AMD EPYC, Intel Xeon).", "HSE06 single point, 4 runs (155 atoms): 549 to 798 s each on 16 vCPUs (AMD EPYC, Intel Xeon)."]}